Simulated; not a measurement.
{"formula": "Li2PbCeBr8", "space_group": "P-1", "property": "effective masses", "method": {"name": "r²SCAN+rVV10 without spin–orbit coupling or phonons, as the bare bands' conductivity masses, averaged over each edge's carriers at 300 K", "program": "The DFT code and BoltzTraP2 26.3.1"}, "notes": ["A carrier's mass is the harmonic mean over directions.", "The distance to the next band is the least at one k-point, among the states within 0.1 eV of the edge.", "A density-of-states mass gives the effective density of states at 300 K, and can lie under the conductivity mass where a band isn't parabolic.", "Spin–orbit coupling on its heavy atoms can change the masses markedly.", "Values are capped at 50 mₑ. A heavier mass is only rough, and the interpolation's noise can make it far too light.", "Coordinates of k are in the reciprocal axes of the conventional cell.", "The remaining notes are on the crystal's structure and ground state.", "r²SCAN leaves the 4f electron of trivalent Ce at the Fermi level, which can make an insulator a metal. A partly filled 4f shell has several states in r²SCAN, and a calculation can end in one that is up to 0.1 eV per atom above the lowest."], "caution": "Some of these results are doubtful; see the notes after them.", "structure": {"cell": {"a": 6.756, "b": 6.885, "c": 8.737, "alpha": 71.99, "beta": 90.07, "gamma": 78.34}, "sites": [["Li", "2i", 0.4572, 0.349, 0.1741], ["Pb", "1a", 0, 0, 0], ["Ce", "1b", 0, 0, 0.5], ["Br", "2i", 0.0942, 0.2695, 0.2008], ["Br", "2i", 0.1231, 0.2366, 0.6734], ["Br", "2i", 0.3822, 0.7524, 0.542], ["Br", "2i", 0.4165, 0.7372, 0.0696]], "relaxed_in": "r²SCAN+rVV10", "starting_structure": "a calculated one from the Alexandria database"}, "values": {"electron_mass_mₑ": "over 50", "electron_masses_by_direction_mₑ": {"at 14° from b": "over 50", "at 19° from [11−1]": "over 50", "at 25° from the normal to the bc plane": "over 50"}, "electron_density_of_states_mass_mₑ": 33, "effective_density_of_conduction_states_at_300_K_per_cm3": 4.8e+21, "conduction_bottom_at": "zone-boundary point k = (0.5, 0.5, 0)", "distance_to_the_next_conduction_band_eV": 0.13, "hole_mass_mₑ": 2.5, "hole_masses_by_direction_mₑ": {"along c": 1.4, "at 14° from a": 2.9, "at 14° from the normal to the ac plane": 8.4}, "hole_density_of_states_mass_mₑ": 3.0, "effective_density_of_valence_states_at_300_K_per_cm3": 1.3e+20, "valence_top_at": "zone-boundary point k = (0, 0, 0.5)", "distance_to_the_next_valence_band_eV": 0.27}, "ground_state": {"method": "r²SCAN+rVV10", "program": "dft", "energy_above_hull_meV_per_atom": 42, "magnetic_order": "none"}, "notes_on_the_results": {"notes": ["The conduction band comes within 0.02 eV of its bottom at the zone-boundary point k = (0, 0, 0.5) too.", "Electrons, whose edge lies at the zone-boundary point k = (0.5, 0.5, 0): 4700 mₑ at 14° from b, 9900 at 19° from [11−1] and 13000 at 25° from the normal to the bc plane, with a harmonic mean of 7600. Their band comes within 0.02 eV of that edge at the zone-boundary point k = (0, 0, 0.5), where the gap counts as direct. Their density-of-states mass, with all bands and valleys, is 33.2 mₑ. At the edge's own wavevector, the next band lies 0.14 eV higher. Among the states within 0.1 eV of the edge, that vertical distance falls to about 0.13 eV.", "HSE06 puts a band edge in another valley, so the masses may differ from these.", "The gap of these bands, 0.82 eV, is well under HSE06's with spin–orbit coupling, 1.64, so their edges may be other states than the real ones, or have other shapes.", "The conduction band may be cerium's 4f, which r²SCAN misplaces.", "The remaining notes are on the crystal's structure and ground state.", "Spin–orbit coupling narrows the gap in r²SCAN+rVV10 little, if at all. In our tests on such compounds of Pb, Bi or Po, that gap was typically 20 to 30% narrower than HSE06's, which may itself be too wide.", "Its Ce comes out tetravalent, with no moment, which is doubtful in a compound without N, O, F or Cl: in our tests Ce was trivalent in all 30 such compounds that had a gap and a measured structure, though most of their formulas ask for that. So the real crystal, if it exists, may have moments on Ce, and then a narrower gap or none, whatever the method's usual error."], "on_the_method": {"known_error": "We have no test on bands as narrow as its electrons', whose masses depend strongly on the functional, and whose real carriers often hop as small polarons."}}, "run_times": {"this_property": ["r²SCAN+rVV10 single point with band energies, 5 runs (12 atoms, 72 k-points): from 12 s (bands at 74 k-points) to 42 s (bands at 309 k-points) on 16 vCPUs (Intel Xeon), summing to 2.2 min.", "BoltzTraP2, band interpolation and Boltzmann transport (12 atoms, 9 bands, 481 irreducible k-points): 8 s on 4 vCPUs (Intel Xeon).", "Together these used 35 vCPU-minutes."]}}